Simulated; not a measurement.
{"material": "amorphous SiO₂/largely crystalline HfO₂ with an oxide layer of 50% Sc and 50% V", "family": "dipole layers between amorphous silica and largely crystalline hafnia", "design": {"dopant": "Sc", "codopant": "V", "share": 50}, "added_cations_1e14_per_cm2": {"Sc": 3.63, "V": 3.63}, "method": "Learned potentials made this structure. NEP89 quenched the two films, and PET-MAD relaxed them, and then, with every mass set to 25 u, melted the middle of the stack at 5000 K, held it at 3200 K for 4.5 ps, cooled it to 1400 K in 9 ps and then to 100 K, and relaxed it. r²SCAN at 500 eV (PAW, Γ point, dipole correction) then relaxed it for up to 12 steps, towards 0.12 eV/Å. Atoms tagged 0 stayed where the potentials put them, and those tagged 2 moved as one body. The undoped stacks' and crystalline oxides' values were calculated beforehand in the DFT code, with the same PAW files. A threshold shift is the vacuum step of a blank, which is the same stack with a layer of HfO₂, less this stack's.", "check_against_measurements": "This method missed its check: for six elements, differences between mean shifts were 0.32 V off, where 0.25 was allowed and predicting no change gives 0.44. That supports a large change's direction, and not its size. The other quantities are unchecked. Measured with Sc alone, in other stacks: −0.05 V for a whole film of its oxide, with fixed charge taken out (Adachi et al., ECS Transactions 11(4), 157, 2007). No measured shift was compared for V.", "limits": "There is no silicon channel, gate metal or fixed charge, and the layer was put at the interface by hand. The potentials have no explicit long-range electrostatics. PET-MAD's energies favour large dipoles more than r²SCAN's do, so it probably exaggerates differences between layers. The slab's free faces can set its gap. The melt's height is fixed by an assumed volume for each oxide, which the added thickness mostly repeats.", "note": "This is one small glass. Its step scatters from glass to glass by 0.6 to 1.2 V, depending on the layer, so only the mean of many is a prediction. A state's shares are as the DFT code divides it among the atoms, and another division would give other shares.", "zero_of_the_shifts": "The blank only adds HfO₂ to HfO₂, which should shift nothing, yet its vacuum step lies 0.26 ± 0.05 V from that of the stack with no layer, for an unknown cause. So the zero of these shifts is unsure by about that much, and those from the blank were mostly more negative than the measured ones. This layer's mean shift is negative from the blank and positive from the stack with no layer, so the calculation doesn't show which way it moves a threshold.", "threshold_shift_of_all_cells_V": {"mean": -0.174, "standard_error": 0.071, "cells": 126, "mean_from_the_stack_with_no_layer": 0.092}, "r2SCAN": {"vacuum_step_hafnia_less_silica_eV": -1.219, "slab_gap_eV": 2.18, "highest_filled_state_shares": {"O": 0.95, "Si": 0.0, "Hf": 0.04, "V": 0.0, "Sc": 0.0}, "lowest_empty_state_shares": {"O": 0.28, "Si": 0.0, "Hf": 0.02, "V": 0.69, "Sc": 0.01}, "threshold_shift_V": 0.303, "largest_force_left_eV_per_angstrom": 0.091, "dopants": {"Sc": {"effective_coordination_number": 4.87, "oxygen_bond_angstrom": 2.077, "share_of_its_oxygens_on_Si": 0.14, "share_of_its_oxygens_on_Hf": 0.71}, "V": {"effective_coordination_number": 3.85, "oxygen_bond_angstrom": 1.702, "share_of_its_oxygens_on_Si": 0.14, "share_of_its_oxygens_on_Hf": 0.43}}, "Si_O_Si_bridges": 44, "oxygens_on_one_Si": 8, "O_O_bonds": 0}, "structure_from_the_learned_potentials": {"cell_angstrom": [10.5, 10.5, 30.0], "elements": "O O O O O O O O O O Si O O Si O Si O Si Si Si O O Si O Si Si O O O O O O O O O Si Si Si Si O O O O Si Si Si Si O O O O O O Si O Si Si Si O Si Si O O O Si O O O O O O O O O Hf O O Hf O O O O Hf Hf O Hf Hf O O O O O O O Hf Hf Hf O O O Hf O O O O Hf O O O O O Hf Hf O O O O Hf O O O Hf Hf O O Hf Hf O O O Hf O Hf O O Hf Hf O Hf O Hf O O O O V Sc O O O O Sc O O V O O O V O Sc V O O O O Sc O", "tags": "111111010110011001101100110001111110100000001100101011010100010101000000212212122222111121121111122112211112221212222211212122112222211111212211111111111111111111111111", "positions_angstrom": [[1.781, 5.282, 11.952], [3.758, 6.775, 12.676], [9.439, 9.819, 10.958], [1.333, 0.412, 10.112], [9.75, 5.19, 11.322], [10.427, 6.165, 13.688], [4.453, 9.65, 6.99], [7.39, 1.834, 15.498], [8.537, 1.467, 6.541], [0.319, 7.565, 11.548], [3.387, 5.449, 11.854], [7.376, 3.233, 5.228], [0.946, 4.693, 7.23], [3.533, 2.606, 12.53], [5.867, 0.223, 10.915], [6.876, 3.673, 9.151], [5.668, 2.308, 6.753], [5.484, 0.195, 12.511], [1.582, 1.991, 10.429], [7.638, 4.477, 6.269], [7.47, 4.759, 10.184], [6.985, 2.123, 9.612], [7.037, 1.801, 6.013], [3.736, 7.984, 9.048], [0.732, 2.051, 13.108], [10.397, 10.277, 9.73], [4.227, 7.091, 6.642], [0.634, 2.072, 6.821], [2.06, 8.692, 7.123], [8.726, 8.26, 12.957], [4.115, 4.129, 12.463], [3.841, 5.691, 10.32], [4.604, 5.793, 19.053], [0.476, 2.415, 11.535], [10.285, 8.606, 15.217], [10.15, 5.696, 7.253], [9.34, 8.278, 11.435], [1.544, 3.213, 7.559], [5.978, 0.838, 9.4], [6.539, 0.26, 5.636], [0.088, 8.867, 8.955], [5.784, 6.479, 8.618], [7.687, 3.846, 7.767], [4.573, 2.698, 7.879], [5.044, 7.762, 12.538], [4.736, 6.925, 9.761], [0.469, 8.68, 7.373], [9.09, 5.178, 6.128], [5.537, 7.591, 10.992], [5.279, 3.87, 8.793], [4.632, 9.326, 12.737], [10.352, 9.984, 6.598], [3.058, 2.171, 11.046], [6.825, 0.293, 15.222], [9.738, 0.863, 8.728], [0.379, 6.028, 12.115], [5.798, 6.813, 7.011], [8.759, 5.747, 10.165], [4.536, 1.378, 8.835], [9.944, 0.983, 7.127], [3.575, 8.362, 7.46], [6.098, 7.244, 13.617], [6.461, 5.6, 6.182], [10.1, 2.699, 14.036], [6.073, 9.755, 6.852], [6.716, 0.116, 13.598], [9.519, 5.755, 8.747], [6.605, 8.215, 6.701], [3.15, 3.108, 7.218], [6.627, 10.364, 8.268], [1.504, 2.949, 9.147], [10.481, 7.232, 6.856], [4.563, 1.351, 22.955], [2.299, 8.729, 16.679], [1.061, 8.072, 24.344], [1.058, 9.326, 22.761], [10.498, 0.624, 16.126], [6.31, 5.488, 23.244], [5.997, 1.064, 18.52], [1.063, 6.601, 22.957], [6.309, 4.113, 24.714], [8.057, 9.328, 22.761], [9.811, 5.489, 23.244], [4.563, 2.82, 24.346], [1.64, 7.935, 19.535], [1.106, 4.108, 20.621], [8.01, 4.308, 20.583], [9.939, 5.138, 21.066], [8.06, 6.604, 22.954], [4.571, 9.391, 18.784], [4.705, 2.624, 16.585], [1.064, 4.075, 22.764], [6.347, 5.368, 21.192], [6.232, 7.647, 17.043], [9.37, 2.199, 15.818], [0.781, 9.3, 20.715], [6.171, 6.5, 15.477], [2.813, 1.673, 24.772], [2.81, 4.114, 24.722], [0.911, 5.068, 18.71], [6.446, 6.17, 18.537], [9.806, 1.674, 24.771], [2.813, 6.924, 24.772], [9.75, 7.642, 17.67], [6.428, 3.883, 19.228], [6.384, 9.626, 17.789], [8.226, 6.736, 15.223], [6.31, 9.364, 24.72], [8.061, 1.356, 22.946], [4.561, 6.603, 22.953], [2.226, 2.662, 13.485], [9.808, 0.238, 23.245], [4.651, 4.441, 20.486], [6.31, 6.922, 24.771], [9.811, 6.924, 24.77], [4.567, 9.327, 22.759], [4.558, 4.076, 22.763], [2.81, 0.238, 23.244], [2.725, 10.287, 20.666], [1.508, 5.979, 16.038], [1.06, 1.351, 22.961], [4.665, 0.69, 20.034], [4.562, 8.072, 24.344], [7.877, 9.844, 16.1], [2.811, 9.365, 24.713], [8.061, 2.822, 24.34], [2.6, 9.418, 18.533], [6.856, 8.052, 19.479], [8.061, 4.08, 22.758], [6.315, 1.671, 24.769], [8.06, 8.073, 24.345], [9.809, 4.116, 24.716], [6.313, 0.236, 23.244], [2.784, 5.074, 21.088], [6.473, 4.987, 16.741], [9.649, 1.379, 19.332], [7.929, 9.242, 20.612], [8.688, 2.28, 17.766], [1.061, 2.824, 24.348], [2.197, 8.156, 14.217], [2.812, 5.486, 23.249], [9.806, 9.365, 24.716], [9.708, 0.115, 21.089], [8.309, 10.129, 18.773], [2.828, 0.86, 15.496], [2.56, 7.362, 15.601], [6.57, 2.797, 17.545], [3.125, 0.953, 18.188], [0.828, 0.45, 13.293], [8.348, 5.652, 19.112], [4.664, 1.533, 12.948], [10.111, 6.712, 19.242], [8.559, 2.471, 20.494], [6.322, 0.047, 21.082], [3.236, 1.878, 16.745], [4.141, 2.559, 20.252], [10.05, 4.13, 16.421], [5.517, 10.381, 16.075], [9.418, 7.45, 14.332], [2.038, 3.28, 16.843], [9.629, 9.447, 17.162], [1.015, 4.622, 17.009], [9.639, 8.063, 20.684], [0.558, 10.21, 18.788], [0.792, 2.426, 19.748], [8.408, 7.3, 10.528], [1.351, 10.057, 14.885], [4.107, 6.727, 15.574]]}, "structure_after_r2SCAN": {"cell_angstrom": [10.5, 10.5, 30.0], "elements": "O O O O O O O O O O Si O O Si O Si O Si Si Si O O Si O Si Si O O O O O O O O O Si Si Si Si O O O O Si Si Si Si O O O O O O Si O Si Si Si O Si Si O O O Si O O O O O O O O O Hf O O Hf O O O O Hf Hf O Hf Hf O O O O O O O Hf Hf Hf O O O Hf O O O O Hf O O O O O Hf Hf O O O O Hf O O O Hf Hf O O Hf Hf O O O Hf O Hf O O Hf Hf O Hf O Hf O O O O V Sc O O O O Sc O O V O O O V O Sc V O O O O Sc O", "tags": "111111010110011001101100110001111110100000001100101011010100010101000000212212122222111121121111122112211112221212222211212122112222211111212211111111111111111111111111", "positions_angstrom": [[1.788, 5.299, 11.968], [3.759, 6.791, 12.712], [9.442, 9.821, 10.96], [1.328, 0.42, 10.119], [9.76, 5.206, 11.343], [10.469, 6.23, 13.714], [4.453, 9.65, 6.99], [7.352, 1.929, 15.516], [8.537, 1.467, 6.541], [0.334, 7.573, 11.534], [3.393, 5.468, 11.877], [7.376, 3.233, 5.228], [0.946, 4.693, 7.23], [3.517, 2.624, 12.537], [5.873, 0.238, 10.926], [6.876, 3.673, 9.151], [5.668, 2.308, 6.753], [5.482, 0.215, 12.524], [1.568, 2.001, 10.439], [7.638, 4.477, 6.269], [7.482, 4.754, 10.187], [6.986, 2.123, 9.605], [7.037, 1.801, 6.013], [3.736, 7.984, 9.048], [0.714, 2.079, 13.132], [10.398, 10.277, 9.73], [4.227, 7.091, 6.642], [0.634, 2.072, 6.821], [2.06, 8.692, 7.123], [8.78, 8.276, 12.984], [4.113, 4.14, 12.476], [3.846, 5.705, 10.341], [4.464, 5.91, 19.104], [0.462, 2.418, 11.549], [10.259, 8.674, 15.295], [10.15, 5.696, 7.253], [9.356, 8.283, 11.442], [1.544, 3.213, 7.559], [5.978, 0.838, 9.4], [6.539, 0.26, 5.636], [0.088, 8.867, 8.955], [5.784, 6.479, 8.618], [7.687, 3.846, 7.767], [4.573, 2.698, 7.879], [5.053, 7.772, 12.563], [4.74, 6.932, 9.77], [0.469, 8.68, 7.373], [9.09, 5.178, 6.128], [5.535, 7.596, 11.009], [5.279, 3.87, 8.793], [4.65, 9.337, 12.756], [10.352, 9.984, 6.598], [3.042, 2.19, 11.054], [6.792, 0.387, 15.255], [9.738, 0.863, 8.728], [0.392, 6.05, 12.13], [5.798, 6.813, 7.011], [8.77, 5.748, 10.175], [4.536, 1.378, 8.835], [9.944, 0.983, 7.127], [3.575, 8.362, 7.46], [6.108, 7.258, 13.646], [6.461, 5.6, 6.182], [10.087, 2.731, 14.068], [6.073, 9.755, 6.852], [6.699, 0.168, 13.632], [9.519, 5.755, 8.747], [6.605, 8.215, 6.701], [3.15, 3.108, 7.218], [6.627, 10.364, 8.268], [1.504, 2.949, 9.147], [10.481, 7.232, 6.856], [4.388, 1.465, 23.047], [2.272, 8.831, 16.773], [0.886, 8.186, 24.437], [0.883, 9.44, 22.854], [10.445, 0.713, 16.181], [6.134, 5.602, 23.337], [5.905, 1.177, 18.597], [0.888, 6.714, 23.049], [6.134, 4.227, 24.807], [7.882, 9.442, 22.854], [9.635, 5.603, 23.337], [4.387, 2.934, 24.439], [1.509, 8.037, 19.646], [0.93, 4.215, 20.726], [7.856, 4.437, 20.679], [9.774, 5.271, 21.166], [7.885, 6.717, 23.047], [4.48, 9.503, 18.851], [4.656, 2.714, 16.677], [0.889, 4.189, 22.857], [6.177, 5.485, 21.275], [6.218, 7.762, 17.102], [9.329, 2.284, 15.854], [0.632, 9.41, 20.798], [6.186, 6.598, 15.549], [2.637, 1.787, 24.864], [2.635, 4.228, 24.815], [0.758, 5.155, 18.802], [6.322, 6.305, 18.627], [9.631, 1.788, 24.864], [2.637, 7.038, 24.865], [9.66, 7.744, 17.746], [6.306, 4.017, 19.302], [6.288, 9.76, 17.844], [8.244, 6.79, 15.273], [6.135, 9.478, 24.812], [7.886, 1.47, 23.038], [4.386, 6.717, 23.045], [2.209, 2.693, 13.486], [9.633, 0.352, 23.338], [4.486, 4.577, 20.559], [6.134, 7.036, 24.864], [9.635, 7.038, 24.863], [4.392, 9.441, 22.852], [4.383, 4.19, 22.856], [2.635, 0.352, 23.337], [2.601, 10.389, 20.737], [1.506, 6.086, 16.173], [0.884, 1.465, 23.054], [4.552, 0.804, 20.105], [4.387, 8.186, 24.437], [7.832, 9.955, 16.154], [2.636, 9.479, 24.806], [7.885, 2.936, 24.433], [2.502, 9.504, 18.658], [6.722, 8.172, 19.576], [7.886, 4.194, 22.851], [6.14, 1.785, 24.862], [7.885, 8.187, 24.438], [9.634, 4.23, 24.808], [6.138, 0.35, 23.336], [2.61, 5.172, 21.164], [6.403, 5.09, 16.813], [9.535, 1.502, 19.415], [7.793, 9.367, 20.696], [8.631, 2.383, 17.812], [0.885, 2.938, 24.441], [2.182, 8.234, 14.302], [2.636, 5.6, 23.342], [9.63, 9.479, 24.809], [9.556, 0.235, 21.168], [8.202, 10.233, 18.844], [2.763, 1.001, 15.575], [2.551, 7.467, 15.698], [6.514, 2.926, 17.634], [3.046, 1.049, 18.273], [0.816, 0.482, 13.348], [8.214, 5.769, 19.199], [4.641, 1.542, 12.952], [9.972, 6.818, 19.332], [8.446, 2.616, 20.548], [6.185, 0.167, 21.169], [3.18, 1.986, 16.843], [4.066, 2.674, 20.333], [10.028, 4.2, 16.452], [5.47, 10.49, 16.104], [9.448, 7.496, 14.388], [2.011, 3.409, 16.995], [9.557, 9.552, 17.244], [0.956, 4.727, 17.109], [9.495, 8.181, 20.771], [0.452, 10.313, 18.873], [0.68, 2.52, 19.867], [8.416, 7.303, 10.545], [1.323, 10.14, 14.968], [4.114, 6.886, 15.663]]}, "run_times": ["melt and quench of 2 cells with the learned potential PET-MAD, 64 runs (168 atoms): 1,994 to 5,073 s each on 4 vCPUs (AMD EPYC, Intel Xeon).", "r²SCAN relaxation, 128 runs (168 atoms): 128 to 999 s each on 16 vCPUs (AMD EPYC, Intel Xeon).", "HSE06 single point, 4 runs (168 atoms): 721 to 1,553 s each on 16 vCPUs (AMD EPYC, Intel Xeon)."]}